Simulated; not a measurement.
{"formula": "Ba2RhSbO6", "space_group": "Fm-3m", "property": "band gap", "method": {"name": "HSE06, without phonons or spin–orbit coupling, but for the values that name the coupling", "program": "dft", "known_error": "In our tests on 13 compounds of Ru, Rh or Os without moments, to which it gave under 2.3 eV, HSE06's gap was always wider than the measured one, by 0.35 eV on average."}, "notes": ["The change that spin–orbit coupling makes to the gap is from HSE06 made self-consistent with it."], "caution": "The crystal's structure or ground state is in some doubt; see the notes after the results.", "values": {"band_gap_eV": 1.12, "gap_type": "direct", "valence_top_at": "X", "conduction_bottom_at": "X", "least_direct_gap_eV": 1.12, "band_gap_with_spin_orbit_eV": 1.13, "least_direct_gap_with_spin_orbit_eV": 1.13}, "structure": {"cell": {"a": 8.129}, "sites": [["Ba", "8c", 0.25, 0.25, 0.25], ["Rh", "4a", 0, 0, 0], ["Sb", "4b", 0.5, 0.5, 0.5], ["O", "24e", 0.2558, 0, 0]], "relaxed_in": "r²SCAN", "starting_structure": "a calculated one from the Alexandria database"}, "ground_state": {"method": "r²SCAN", "program": "dft", "energy_above_hull_meV_per_atom": 31, "band_gap_eV": 0.0, "band_gap_with_spin_orbit_eV": 0.0, "magnetic_order": "none"}, "notes_on_the_results": {"notes": ["The structure was relaxed as a metal's, since r²SCAN leaves it no gap.", "The remaining notes are on the crystal's structure and ground state.", "The ground state's bands, in r²SCAN, touch or overlap only slightly, and that functional can close a real gap.", "Spin–orbit coupling takes the ground state's density of states at the Fermi level from 0.19 to 0.02 per eV per atom."]}, "run_times": {"this_property": ["HSE06 single point with band energies (10 atoms, 5×5×5 k-mesh, bands at 6 k-points): 14 s on 16 vCPUs (AMD EPYC).", "HSE06+SOC single point with band energies (10 atoms, 5×5×5 k-mesh, bands at 1 k-point): 75 s on 16 vCPUs (AMD EPYC).", "Together these used 24 vCPU-minutes."]}}